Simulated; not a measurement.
{"material": "amorphous Hf₄₆Al₂₆La₁₅Zr₁₃ oxide", "nominal_atomic_percent": {"Al": 9.3, "Hf": 16.46, "La": 5.37, "O": 64.22, "Zr": 4.65}, "how_its_cells_were_made": "The learned potential PET-MAD-S 1.6 cooled 6 melts of about 100 atoms (starting temperature 4000 to 4500 K) at 88 to 99 K/ps, with its pressure corrected to DFT's, to 45% of their starting temperature, and then to 300 K in a few ps. VASP, in r²SCAN+rVV10 without spin, then relaxed each glass's atoms and volume at 0 K. Springs kept the hot anions from pairing. So fast a quench leaves more disorder than a real glass has, and the composition may really crystallise or unmix.", "cell": "Number 5 of 6. One cell's values scatter about the glass's.", "atoms_in_the_cell": {"Al": 10, "Hf": 17, "La": 6, "O": 66, "Zr": 4}, "structure": {"method": "A learned potential's quench, last relaxed in r²SCAN+rVV10 by our DFT code.", "cubic_cell_side_angstrom": 11.008, "positions_angstrom": {"Al": [[0.69, 0.8, 3.61], [4.19, 8.32, 4.58], [9.84, 2.86, 4.39], [0.99, 9.19, 3.74], [10.46, 4.52, 2.16], [1.07, 5.43, 8.02], [8.63, 3.0, 0.13], [2.79, 7.2, 1.9], [7.4, 4.93, 4.84], [0.0, 8.01, 9.06]], "Hf": [[9.24, 5.74, 9.99], [10.23, 0.21, 9.92], [4.85, 3.08, 6.23], [1.01, 3.32, 10.32], [10.41, 7.91, 1.32], [3.13, 6.64, 9.99], [5.48, 9.34, 2.13], [5.45, 6.7, 6.91], [4.99, 9.33, 8.21], [1.65, 3.04, 6.15], [4.18, 4.05, 0.67], [6.52, 0.09, 5.17], [8.96, 7.53, 4.23], [7.13, 5.88, 1.53], [0.59, 5.95, 4.52], [4.16, 5.06, 3.76], [7.1, 0.81, 8.43]], "La": [[9.71, 10.7, 6.33], [7.56, 8.93, 10.49], [9.46, 3.28, 7.57], [1.97, 10.29, 0.64], [1.87, 9.18, 6.87], [3.84, 1.41, 9.28]], "O": [[9.67, 9.67, 0.42], [1.62, 7.24, 8.42], [5.41, 5.07, 2.1], [1.37, 5.22, 6.24], [10.75, 2.32, 5.8], [3.23, 10.26, 8.47], [5.81, 4.18, 4.76], [5.68, 2.35, 7.99], [7.5, 4.66, 10.88], [3.18, 2.24, 7.17], [0.9, 1.24, 10.4], [0.05, 7.92, 4.5], [6.75, 8.01, 7.91], [4.41, 7.4, 8.66], [4.82, 5.3, 10.15], [4.19, 10.85, 1.89], [3.15, 8.23, 0.26], [5.11, 1.45, 4.81], [8.4, 8.66, 5.72], [3.31, 3.89, 5.19], [5.59, 9.52, 4.15], [8.15, 0.01, 4.07], [3.01, 5.75, 0.91], [9.01, 8.72, 2.68], [8.87, 3.93, 1.73], [1.88, 0.97, 2.25], [7.21, 6.2, 6.05], [10.99, 4.11, 3.83], [7.69, 6.04, 3.46], [7.82, 1.16, 6.56], [10.56, 8.55, 7.34], [5.78, 10.66, 9.6], [2.88, 2.79, 10.84], [8.47, 3.6, 5.14], [7.87, 5.31, 8.48], [8.71, 6.88, 0.63], [9.14, 1.29, 0.49], [0.8, 3.49, 8.02], [0.57, 10.54, 4.97], [7.83, 2.48, 9.42], [5.44, 2.83, 10.66], [2.36, 6.07, 3.47], [0.52, 9.64, 9.63], [9.12, 7.7, 9.2], [2.57, 9.03, 4.56], [7.12, 10.32, 1.52], [10.35, 5.77, 8.2], [5.15, 4.77, 7.45], [0.05, 7.01, 10.63], [4.31, 8.54, 6.42], [0.1, 10.29, 2.56], [3.8, 3.23, 2.57], [2.03, 1.66, 4.59], [1.99, 5.0, 9.5], [0.66, 4.04, 1.06], [5.93, 10.64, 7.01], [9.72, 6.14, 5.55], [10.12, 1.55, 3.27], [4.68, 6.61, 5.0], [10.42, 6.26, 2.63], [1.34, 8.25, 2.09], [8.47, 10.49, 8.96], [10.25, 1.1, 8.16], [6.26, 7.68, 1.12], [4.16, 7.88, 2.8], [9.93, 3.79, 10.09]], "Zr": [[3.54, 1.42, 3.21], [6.24, 4.1, 9.23], [9.03, 10.9, 2.19], [8.74, 7.18, 7.23]]}}, "density": {"method": "The volume that VASP's r²SCAN+rVV10 gave after the learned potential's quench.", "known_error": "It was 4% from the measured density (root mean square) in 45 oxide glasses and dense films.", "g_per_cm3": 6.92}, "thermal_conductivity": {"method": "Calculated by the harmonic theory of Allen and Feldman, in r²SCAN+rVV10 without spin, by our plane-wave PAW DFT code. That relaxed the cell's atoms again at its volume, to 0.003 eV/Å, and found its force constants by perturbation theory, at 500 eV and Γ. They were interpolated to 4×4×4 wavevectors, with the long-ranged forces of the Born charges. A mode's diffusivity sums its couplings to the others by the heat flux, and we gave that sum's delta function a Gaussian's standard deviation of 1.1 meV, which is four spacings of the lower half of the modes. The modes have Bose–Einstein statistics, and the structure is frozen at every temperature. Anharmonicity, the long free paths of sound waves, any electrons' heat and a film's interfaces are left out.", "known_error": "It usually reads low, and it failed its check on films. For about 55 bulk oxide glasses at room temperature, it gave a median 0.8 of the measured value, and 0.65 to 1.1 for eight in ten. About a quarter of those were measured as diffusivities, which we multiplied by our own heat capacities. For 19 oxide and nitride films the median was 0.8 too, but that range was 0.5 to 1.6, and it predicted the changes between one laboratory's films no better than assuming none. In–Zn and In–Ga–Zn oxides read 0.45 to 0.75, and no oxide of Hf or Zr could be checked. Other temperatures are nearly unchecked, and the cold values can be much lower still, as Si₃N₄'s was at 100 K.", "at_300_k_w_per_m_k": 0.784, "along_x_y_and_z_at_300_k_w_per_m_k": [0.783, 0.757, 0.812], "by_temperature_w_per_m_k": {"100 K": 0.374, "150 K": 0.525, "200 K": 0.64, "250 K": 0.724, "300 K": 0.784, "400 K": 0.861, "500 K": 0.904, "600 K": 0.929}}, "dielectric_response": {"method": "Perturbation theory in r²SCAN+rVV10 by our DFT code, on a shifted 2×2×2 mesh, with the ions' part from the harmonic modes at Γ. One soft mode can dominate that part in a cell.", "known_error": "These weren't themselves checked against measurements. In 356 oxide cells both constants were a median 2% above those of a method in VASP, whose static constant erred by about 25% against measured oxides. That one was 1.6 to 1.8 times too high for five of nine films with much La or Zr, and only 0.4 to 0.6 of the four highest measured constants, those of Nb₂O₅, SrTa₂O₆, LaLuO₃ and a bismuth borate.", "electronic_dielectric_constant": 3.96, "static_dielectric_constant": 16.2, "mean_born_charges_e": {"Al": 2.93, "Hf": 4.83, "La": 4.14, "O": -2.36, "Zr": 4.94}}, "run_times": ["r²SCAN+rVV10 relaxation, perturbation theory with a field and Allen–Feldman sums in our DFT code (103 atoms): 734 s on 16 vCPUs (AMD EPYC)."]}